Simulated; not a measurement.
{"title": "A matched pair for the selective deposition of Ru: Ru(chd)(CO)₃, with no inhibitor, on Ru(0001) and on SiO₂", "precursor": "Ru(chd)(CO)₃ [tricarbonyl(1,3-cyclohexadiene)ruthenium]", "co-reactant": "H₂ [hydrogen]", "series": ["Selective deposition: Ru(chd)(CO)₃ [tricarbonyl(1,3-cyclohexadiene)ruthenium], with no inhibitor, on two surfaces. The first is each member in turn, and the second is amorphous SiO₂ with 4.1 OH per nm²", "Selective deposition: each precursor, with no inhibitor, on two surfaces. The first is bare Ru(0001), and the second is amorphous SiO₂ with 4.1 OH per nm²", "Selective deposition: Ru(chd)(CO)₃ [tricarbonyl(1,3-cyclohexadiene)ruthenium], with no inhibitor, on two surfaces. The first is bare Ru(0001), and the second is each member in turn"], "method": "Plane-wave PAW DFT, on periodic slabs. Learned potentials quenched any glass and proposed the poses and paths, and r²SCAN+rVV10 refined the lowest, so it gives the structures, bond lengths and charges. The other functionals' energies are single points on those structures, with hybrids only where the slab has a gap. A lower pose or path may exist, and only a few sorts of first reaction were searched.", "known_errors": "Such calculations failed our test of whether they predict a measured selectivity. A kinetic rule, which we fixed beforehand, turned their energies into a call of growth on one surface, on the other, or with no selectivity. It was right for 22 of 50 published cases (44%), where always saying “no selectivity” is right for 25. Of the 25 selective cases it got 6 and had 3 backwards, and it called 9 of the other 25 selective. Where all the functionals agreed it was right for 19 of 38. On 24 further cases it got 11, as does that same guess. This tests the slabs, the energies and that rule together, and says nothing of any one energy's accuracy. The simpler comparisons of rates that are given here weren't tested themselves, and neither they nor the methods' agreement should be read as a forecast of whether or where a film grows. Each surface is one small, ideal patch, which is taken to stay as it is. A rate is that of the most reactive site that was found, however scarce, so a face with few such sites can seem as reactive as one with many. Steps, grain boundaries, dirt, later reactions, the precursor's decomposition in the gas and the growth of nuclei are left out, so a ratio of first steps' rates isn't a film's selectivity. This method's transition states missed our check against measurements: r²SCAN+rVV10 put 18 of 19, mostly of small molecules on silicon and metals, lower against the gas than experiments do, and was off by 0.38 eV on average (76% of their mean size, or 3.7 decades in a rate at 250 °C), and rev-vdW-DF2 by 0.30 eV (59%). A second check judged r²SCAN+rVV10's mean errors by pass marks that we fixed beforehand. Its measurements are mostly of small molecules, and its desorptions mostly of weakly bound ones, near 200 K. The 55 free-energy barriers to desorption from metals were 22% off, mostly too high, which passes, but is no better than guessing one value for all (rev-vdW-DF2 was 30% off, mostly too low, and misses). Without Au and Ag r²SCAN+rVV10's error is 32%, which would miss. The 31 on bare oxides and graphite were 18% off, which passes (rev-vdW-DF2 was 29% off, and misses). The 20 prefactors of desorption were 1.5 decades off, mostly too high, which only just passes, but is no better than guessing one value for all. The 16 free-energy barriers to a first reaction on metals were 26% off, mostly too low, which misses (rev-vdW-DF2 was 26% off, mostly too low, and misses). The 14 free-energy barriers to a layer's decomposition on metals were 51% off, mostly too high, which misses, and is no better than guessing one value for all (rev-vdW-DF2 was 50% off, and misses). The worst was four times too high, in a perfect layer that left its fragments no free site, and 3 more layers gave no value. The 10 chances that a precursor reacts at a collision were 4.2 decades off, too high in 8, which misses, and is no better than guessing one value for all (rev-vdW-DF2 was 4.0 decades off, too high in 8, and misses). About half of those references are our estimates from the dose that saturates a face, whereas the calculation is for its best site. The 12 chances that H₂ or CH₄ reacts at a collision with a metal were 1.6 decades off, too high in 12, which passes (rev-vdW-DF2 was 1.0 decades off, too high in 10, and passes). The 43 full layers' densities were 27% off, which misses. On metals the outcome was right for 42 of 43 molecules that react on heating, and 18 of 27 that leave whole, which misses. Another 5 of its slowest cases hadn't ended. No rate was checked for a precursor of Mo, Ru or Hf, on a native oxide, or for any precursor on a layer. The SiO₂ slab isn't in its lowest form. The values here count from the slab as it was prepared, unless they say otherwise.", "definitions": "Energies are electronic ones, in eV, with no zero-point term. A binding energy, a top and a reaction energy count from the surface and the molecule apart, and are negative where they lie lower. A reaction's top is its highest saddle, or what stands in for one, and its products may lie higher still. Its barrier is that top above the whole molecule's bound state, as it's given. No barrier was searched between that state and the gas or a path's start, so the desorption barrier is taken as the binding's size. A reaction's values are those of the site where its path was followed, and its product may lie lower at another. A table of the fastest reaction's rates takes each method's own fastest at each temperature. A star marks what is bound to the surface, and ·H a molecule or ligand that has taken up a hydrogen.", "rates": {"about": "Rates are by transition-state theory, from each named method's energies on r²SCAN+rVV10's structures, with a value for each temperature. The spread is the range of the methods' logarithms. rev-vdW-DF2 and optB88-vdW are close kin, so their agreement shows little. Gases are ideal, with their translation, rigid rotation, symmetry number and spin. Calculated vibrations are r²SCAN+rVV10's harmonic ones, of the whole molecule and of the surface's light atoms that it engages. A small imaginary one counts as real, and any under 50 cm⁻¹ is raised to that. Estimated vibrations come from a rule of ours, which turns a gas's rigid motions into soft vibrations and is fitted to calculated ones, so their prefactors are only typical ones. On 919 calculated states, most of them outside that fit, it misses the free energy's thermal part by 12% on average (about 13-fold in a rate at 280 °C), and by far more with bulky ligands, so it's shifted to match a like calculated state where there is one. Where H₂ meets a precursor's fragment, the estimate for a top or an added product is instead the median of the like calculated ones, which misses those by 7% on average. Every site is taken to cover 0.2 nm², to match the calculated one, to ignore its neighbours and to trap each molecule that strikes it while it's empty. Desorption follows from that by detailed balance. “At once” marks a constant over kT/h, about 10¹³ s⁻¹, where this theory fails and no spread is given. A reaction's rate is how fast an unreacted site is converted for good, if that were its only reaction. A product can fall back until its by-product leaves, or until a further step uses it up, which is assumed to take a second. Only the time that a site spends unreacted is counted, so a rate can exceed that step's. An H atom that splits off an arriving molecule on a metal is assumed not to return. The rate includes the wait for a molecule, so it can't exceed the collisions, and methods that all reach that limit may still differ on the barrier. Tunnelling, other conformers and a weakly bound molecule's free gliding are left out, so the spread isn't the whole error. These are single steps on an ideal face, and not rates of growth.", "celsius": [150, 250, 350], "pressures_Pa": {"precursor": 10, "co-reactant": 100}}, "surfaces": {"Ru(0001)": {"is": "bare Ru(0001)", "work_function_eV": {"r²SCAN+rVV10": 5.15}}, "SiO₂": {"is": "amorphous SiO₂ with 4.1 OH per nm²", "note": "This is one patch of 1.5 nm² of one glass, whose sites differ from each other and from other patches'. It has strained small rings, and hollows about 5 Å deep.", "slab's_band_edges_from_the_vacuum_eV": {"r²SCAN+rVV10": {"highest_filled": -8.15, "lowest_empty": -1.93}, "HSE06-D3(BJ)": {"highest_filled": -9.09, "lowest_empty": -1.75}}}}, "precursor_on_the_clean_surfaces": {"Ru(0001)": {"cell": "1.01 nm², 64 atoms before the gas, 3×3 k-points and 540 eV", "whole_molecule": {"held_by": "9 bonds between its C and the face's Ru, 3 bonds between its O and the face's Ru and 3 bonds between its Ru and the face's Ru", "shortest_distances_Å": {"its C to the face's Ru": 2.13, "its O to the face's Ru": 2.13, "its Ru to the face's Ru": 2.76}, "its_most_stretched_bond": "C–O, by 9%", "bader_charge_of_the_bound_molecule_e": -1.49, "binding_energy_eV": {"r²SCAN+rVV10": -4.23, "rev-vdW-DF2": -3.58, "optB88-vdW": -3.28, "spread": "0.95 eV (22%)"}, "vibrations": "calculated", "desorption": {"log10_prefactor_per_second_at_250_C": 20.9, "log10_rate_constant_per_second": {"r²SCAN+rVV10": [-29.4, -19.8, -13.3], "rev-vdW-DF2": [-21.7, -13.5, -8.0], "optB88-vdW": [-18.2, -10.7, -5.6], "spread": [11.2, 9.1, 7.7]}}}, "fastest_reaction_by_r²SCAN+rVV10_at_250_C": {"equation": "Ru(chd)(CO)₃ → Ru(chd)(CO)₂* + CO*", "doubts": ["Some of these results are doubtful; see the notes after them."], "sort": "scission of its Ru–CO bond", "lengths_at_its_top_Å": {"Ru–C, parting": 2.95}, "bader_charge_of_the_gas's_atoms_at_its_end_e": -1.12, "barrier_eV": {"r²SCAN+rVV10": 0.16, "rev-vdW-DF2": 0.14, "optB88-vdW": 0.06, "spread": "0.10 eV (62%)"}, "reaction_energy_eV": {"r²SCAN+rVV10": -4.79, "rev-vdW-DF2": -4.15, "optB88-vdW": -3.99, "spread": "0.80 eV (17%)"}, "vibrations": "calculated", "log10_prefactor_per_second_at_250_C": 13.0, "notes_on_the_results": {"doubts": ["Its reaction energy is that of a lower form of the product, to which no way was calculated."]}}, "log10_rate_of_the_fastest_reaction_per_site_per_second": {"r²SCAN+rVV10": [4.2, 4.1, 4.1], "rev-vdW-DF2": [4.2, 4.1, 4.1], "optB88-vdW": [4.2, 4.2, 4.1], "spread": [0.0, 0.1, 0.0]}, "other_reactions": [{"equation": "Ru(chd)(CO)₃ → C₉H₇O₃Ru* + H*, by C–H scission", "doubts": ["Some of these results are doubtful; see the notes after them."], "r²SCAN+rVV10": {"reaction_energy_eV": -3.67}, "notes_on_the_results": {"doubts": ["Another proposed path, which might be lower, came to nothing in DFT."]}}]}, "SiO₂": {"cell": "1.45 nm², 101 atoms before the gas, 1×1 k-points and 540 eV", "whole_molecule": {"held_by": "2 hydrogen bonds between its O and the face's H", "shortest_distances_Å": {"its O to the face's H": 1.79}, "bader_charge_of_the_bound_molecule_e": 0.03, "binding_energy_eV": {"r²SCAN+rVV10": -0.96, "rev-vdW-DF2": -0.81, "optB88-vdW": -1.17, "HSE06-D3(BJ)": -1.04, "ωB97M-V": -0.96, "spread": "0.36 eV (37%)"}, "vibrations": "calculated", "desorption": {"log10_prefactor_per_second_at_250_C": 19.0, "log10_rate_constant_per_second": {"r²SCAN+rVV10": [8.9, 10.8, 12.1], "rev-vdW-DF2": [10.7, 12.3, "at once"], "optB88-vdW": [6.4, 8.8, 10.4], "HSE06-D3(BJ)": [7.9, 10.1, 11.5], "ωB97M-V": [8.9, 10.8, 12.1], "spread": [4.3, 3.5, null]}}}, "fastest_reaction_by_r²SCAN+rVV10_at_250_C": {"equation": "Ru(chd)(CO)₃ → Ru(chd)(CO)₂* + CO", "doubts": ["Some of these results are doubtful; see the notes after them."], "sort": "loss of its CO to the gas", "lengths_at_its_top_Å": {"Ru–C, parting": 3.04, "Ru–O, forming": 2.7}, "barrier_eV": {"r²SCAN+rVV10": 1.84, "rev-vdW-DF2": 1.8, "optB88-vdW": 1.75, "HSE06-D3(BJ)": 1.83, "ωB97M-V": 1.55, "spread": "0.29 eV (16%)"}, "reaction_energy_with_the_by_product_in_the_gas_eV": {"r²SCAN+rVV10": 0.91, "rev-vdW-DF2": 0.96, "optB88-vdW": 0.65, "HSE06-D3(BJ)": 0.76, "ωB97M-V": 0.55, "spread": "0.41 eV (45%)"}, "the_same_with_the_product_settled_to_a_lower_form_which_the_rates_do_not_use_eV": {"r²SCAN+rVV10": 0.72, "rev-vdW-DF2": 0.78, "optB88-vdW": 0.41, "HSE06-D3(BJ)": 0.58, "ωB97M-V": 0.39, "spread": "0.39 eV (54%)"}, "desorption_barrier_of_the_by_product_eV": {"r²SCAN+rVV10": 0.13, "rev-vdW-DF2": 0.11, "optB88-vdW": 0.16, "HSE06-D3(BJ)": 0.14, "ωB97M-V": 0.12, "spread": "0.05 eV (38%)"}, "vibrations": "calculated and estimated", "log10_prefactor_per_second_at_250_C": 14.9, "notes_on_the_results": {"doubts": ["Another proposed path, which might be lower, came to nothing in DFT."]}}, "log10_rate_of_the_fastest_reaction_per_site_per_second": {"r²SCAN+rVV10": [-8.2, -9.3, -7.9], "rev-vdW-DF2": [-10.3, -10.4, -8.8], "optB88-vdW": [-5.8, -6.6, -5.6], "HSE06-D3(BJ)": [-9.1, -8.5, -7.2], "ωB97M-V": [-7.9, -6.6, -5.6], "spread": [4.5, 3.8, 3.2]}, "other_reactions": [{"equation": "O–H* + Ru(chd)(CO)₃ → O–Ru(CO)₃(chd·H)*", "doubts": ["Its top is the highest structure on the lowest way through all that DFT's search calculated, and may be no true saddle."], "r²SCAN+rVV10": {"reaction_energy_eV": -0.69}, "notes_on_the_results": {"doubts": ["At 250 °C its product mostly falls back."]}}]}}, "co_reactant_on_the_clean_surface": {"Ru(0001)": {"cell": "1.01 nm², 64 atoms before the gas, 3×3 k-points and 510 eV", "doubts": ["Some of these results are doubtful; see the notes after them."], "whole_molecule": {"held_by": "2 bonds between its H and the face's Ru", "shortest_distances_Å": {"its H to the face's Ru": 1.7}, "its_most_stretched_bond": "H–H, by 28%", "bader_charge_of_the_bound_molecule_e": -0.07, "binding_energy_eV": {"r²SCAN+rVV10": -0.68, "rev-vdW-DF2": -0.51, "optB88-vdW": -0.43, "spread": "0.25 eV (37%)"}, "vibrations": "calculated", "desorption": {"log10_prefactor_per_second_at_250_C": 14.7, "log10_rate_constant_per_second": {"r²SCAN+rVV10": [7.1, 8.5, 9.5], "rev-vdW-DF2": [9.1, 10.2, 10.9], "optB88-vdW": [10.1, 11.0, 11.6], "spread": [3.0, 2.5, 2.1]}}}, "fastest_reaction_by_r²SCAN+rVV10_at_250_C": {"equation": "H₂ → H* + H*", "doubts": ["Some of these results are doubtful; see the notes after them."], "sort": "scission of its H–H bond", "lengths_at_its_top_Å": {"H–H, parting": 1.17}, "bader_charge_of_the_gas's_atoms_at_its_end_e": -0.56, "barrier_eV": {"r²SCAN+rVV10": 0.02, "rev-vdW-DF2": 0.03, "optB88-vdW": 0.04, "spread": "0.02 eV"}, "top_eV": {"r²SCAN+rVV10": -0.66, "rev-vdW-DF2": -0.48, "optB88-vdW": -0.38, "spread": "0.28 eV (42%)"}, "reaction_energy_eV": {"r²SCAN+rVV10": -1.38, "rev-vdW-DF2": -1.17, "optB88-vdW": -1.04, "spread": "0.34 eV (25%)"}, "vibrations": "calculated", "notes_on_the_results": {"doubts": ["By r²SCAN+rVV10 at 250 °C its H could return within a second, so its rate holds only if that H is carried off."]}}, "log10_rate_of_the_fastest_reaction_per_site_per_second": {"r²SCAN+rVV10": [6.3, 6.2, 6.2], "rev-vdW-DF2": [6.3, 6.2, 6.2], "optB88-vdW": [6.3, 6.2, 6.2], "spread": [0.0, 0.0, 0.0]}, "notes_on_the_results": {"doubts": ["The bound molecule has a bond far longer than in the gas (H–H, by 28%), so it's only loosely called whole."]}}}, "co_reactant_on_what_the_precursor_leaves_at_250_C": {"SiO₂": {"the_fragment": "It's the product of Ru(chd)(CO)₃ → Ru(chd)(CO)₂* + CO. The fragment is taken as given. By r²SCAN+rVV10 at 250 °C and 10 Pa it forms at 10^-9.3 s⁻¹ for each site. That first reaction has doubts of its own. An atom that is called the face's may be the fragment's.", "cell": "1.45 nm², 120 atoms before the gas, 1×1 k-points and 540 eV", "whole_molecule": {"held_by": "no bond or hydrogen bond, going by distances", "shortest_distances_Å": {"its H to the face's H": 2.26}, "bader_charge_of_the_bound_molecule_e": 0.0, "binding_energy_eV": {"r²SCAN+rVV10": -0.07, "rev-vdW-DF2": -0.02, "optB88-vdW": -0.06, "HSE06-D3(BJ)": -0.05, "spread": "0.05 eV"}, "vibrations": "calculated", "desorption": {"log10_rate_constant_per_second": {"r²SCAN+rVV10": ["at once", "at once", "at once"], "rev-vdW-DF2": ["at once", "at once", "at once"], "optB88-vdW": ["at once", "at once", "at once"], "HSE06-D3(BJ)": ["at once", "at once", "at once"]}}}, "fastest_reaction_by_r²SCAN+rVV10_at_250_C": {"equation": "Ru(chd)(CO)₂* + H₂ → Ru(chd)(CO)₂(H₂), which leaves the face", "doubts": ["Its top is the highest structure on the lowest way through all that DFT's search calculated, and may be no true saddle.", "Some of these results are doubtful; see the notes after them."], "sort": "displacement of the whole fragment from the face", "lengths_at_its_top_Å": {"Ru–O, parting": 2.81, "Ru–H, forming": 4.27}, "barrier_eV": {"r²SCAN+rVV10": 0.12, "rev-vdW-DF2": 0.05, "optB88-vdW": 0.05, "HSE06-D3(BJ)": 0.09, "spread": "0.07 eV (58%)"}, "top_eV": {"r²SCAN+rVV10": 0.05, "rev-vdW-DF2": 0.02, "optB88-vdW": -0.01, "HSE06-D3(BJ)": 0.04, "ωB97M-V": 0.11, "spread": "0.12 eV"}, "reaction_energy_with_the_by_product_in_the_gas_eV": {"r²SCAN+rVV10": 0.48, "rev-vdW-DF2": 0.43, "optB88-vdW": 0.81, "HSE06-D3(BJ)": 0.48, "ωB97M-V": 0.46, "spread": "0.38 eV (79%)"}, "desorption_barrier_of_the_by_product_eV": {"r²SCAN+rVV10": 1.04, "rev-vdW-DF2": 0.93, "optB88-vdW": 1.27, "HSE06-D3(BJ)": 1.14, "ωB97M-V": 1.02, "spread": "0.34 eV (33%)"}, "vibrations": "calculated and estimated", "log10_prefactor_per_second_at_250_C": 13.3, "notes_on_the_results": {"doubts": ["An approximate top stands in for its transition state, so its rate is rough.", "Its top has no imaginary vibration among the atoms that were moved, so it's very flat, or needs more of the face to move."]}}, "log10_rate_of_the_fastest_reaction_per_site_per_second": {"r²SCAN+rVV10": [3.3, 3.9, 4.2], "rev-vdW-DF2": [3.7, 4.2, 4.5], "optB88-vdW": [-0.7, 1.1, 2.3], "HSE06-D3(BJ)": [3.4, 3.9, 4.3], "spread": [4.4, 3.1, 2.2]}, "other_reactions": [{"equation": "Ru(chd)(CO)₂* + H₂ → RuH(CO)₂(chd·H)*, and then RuC₈H₁₀O₂ leaves to the gas", "doubts": ["Its top is the highest structure on the lowest way through all that DFT's search calculated, and may be no true saddle.", "Some of these results are doubtful; see the notes after them."], "r²SCAN+rVV10": {"top_eV": 0.05, "reaction_energy_with_the_by_product_in_the_gas_eV": 0.32}, "notes_on_the_results": {"doubts": ["A stretch of that way, between two like minima, has no located saddle, and a higher one may lie there.", "Its top has no imaginary vibration among the atoms that were moved, so it's very flat, or needs more of the face to move.", "Its by-product was taken away and the rest relaxed. A short scan of any bond that held it met nothing harder than the reaction itself, but no saddle was searched for, so the rate is an upper limit."]}}, {"equation": "Ru(chd)(CO)₂* + H₂ → Ru(chd)(CO)(H₂)* + CO", "doubts": ["Its top is the highest structure on the lowest way through all that DFT's search calculated, and may be no true saddle."], "r²SCAN+rVV10": {"top_eV": 1.33, "reaction_energy_with_the_by_product_in_the_gas_eV": 1.51}, "notes_on_the_results": {"doubts": ["At its path's end the fragment's metal has lost its last bond to the face, which the equation doesn't show."]}}]}}, "comparison": {"about": "These are calculated steps on ideal slabs, and no forecast of whether or where a film grows, even where the methods agree. A rule that we built on such steps called 22 of 50 published cases of selective deposition rightly (44%), where always saying “no selectivity” gets 25. What follows comes from the same states as the rates above. The precursor's uptake is how often an empty site gains it for at least a second. Where the bound molecule stays that long, every collision is assumed to count, less any that a calculated saddle before that state turns back. Otherwise it's the collisions times the chance of its likeliest reaction that leaves its central atom there. It has a range where a product can fall back or carry that atom off, or where the whole molecule, if it ignored its neighbours, would fill most sites but leaves within a second, as the further step that uses that state up takes a second or no time. Where r²SCAN+rVV10 has a by-product leave within that second, its calculated exit is the further step, and gives no range.", "log10_of_the_precursor's_uptake_on_Ru(0001)_over_that_on_SiO₂": {"r²SCAN+rVV10": ["4.6 to 12.4", "4.8 to 13.5", "4.9 to 12.0"], "rev-vdW-DF2": ["5.1 to 14.5", "5.2 to 14.6", "5.3 to 12.9"], "optB88-vdW": ["1.5 to 10.0", "2.3 to 10.7", "2.8 to 9.7"], "spread": [4.5, 3.9, 3.2]}, "at_250_C": "By r²SCAN+rVV10, on Ru(0001) the precursor binds by 4.2 eV and stays, and is assumed to be taken up at every collision, which is an upper limit, as any barrier on its way in is left out. On SiO₂ the precursor is taken up by reacting (Ru(chd)(CO)₃ → Ru(chd)(CO)₂* + CO), at about 10^-9 s⁻¹, or at very roughly 10^-1 s⁻¹ if the product of another path (O–H* + Ru(chd)(CO)₃ → O–Ru(CO)₃(chd·H)*), which can fall back, is used up at once. On SiO₂ that reaction may have an easier way than the one that is given, so the rate may be too low. Its calculated uptake is at least tenfold faster on Ru(0001) by all 3 methods."}}